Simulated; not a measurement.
{"material": "Two layers of Sb₂Te₃, parallel", "series": ["One layer on Sb₂Te₃, parallel, on a common lattice: the upper layer changes", "Sb₂Te₃ on one layer, parallel, on a common lattice: the lower layer changes", "Bilayers of one compound, of Bi₂Se₃'s type, with a centre of inversion: the compound changes"], "method": "Plane-wave PAW DFT in VASP, with static nuclei and a dipole correction, for a free-standing stack. It's relaxed in r²SCAN+rVV10 at 380 eV and 9×9 k-points, and again in each of rev-vdW-DF2, optB86b-vdW and LDA, on that method's own lattice. The lattice is the lone layer's. HSE06-D3(BJ) gives single points on the r²SCAN+rVV10 structures, at 350 eV and 6×6 k-points. Levels are generalised Kohn–Sham ones, on the mesh and the lines of symmetry, or for HSE06 on its mesh and at the main method's edges and valleys. Spin–orbit coupling is left out unless it's named, and starts with spin were tried in r²SCAN+rVV10. Each layer's type of structure is assumed, and it may never have been made in that form. The whole upper layer is shifted along the cell's long diagonal, and at each shift only its mean place in the plane is held. Each stacking keeps its symmetry, which in the hollows is threefold. Barriers and stresses are read from a Fourier series through those energies and slopes. Real bilayers switch by moving their walls, so the barrier gives no coercive field. The FFT grids are set by hand, so that compared runs share them, and VASP warns wherever one is under its accurate size.", "definitions": "In the eclipsed stacking the facing anions lie over each other, and the hollow ones are a third and two thirds of the cell's long diagonal from it. A stacking's letters are its planes' sites from the bottom, with capitals for the anions and a space between layers. Two layers are parallel if the sites run the same way from the first plane of each to its second. The binding energy is against the layers alone on the same lattice, per area of one interface, and a spacing is between the facing planes of atoms.", "known_errors": ["Against measurements, r²SCAN+rVV10's mean absolute error, as a share of their mean, is 16% for the steps of BN's and four dichalcogenides' parallel stacks of 2 to 6 layers (chiefly Wang et al., arXiv:2108.07659, and Cao et al., arXiv:2407.20303; 14 values, mostly too low; 18% in changes between like cases, with 13 of 16 the right way; mark met); 2.8% for a BN bilayer's steps up to 1.7 GPa (arXiv:2609.30491; 5 values, mostly too high; 13% in changes between like cases, with 10 of 10 the right way; mark met); 6% for the splittings at K between the layers of WSe₂ (2 values; 36% in changes between like cases, with 1 of 1 the right way; mark met); 7% for bilayers' shear modes (10 values, mostly too low; 29% in changes between like cases, with 4 of 4 the right way; mark met); 6% for their breathing modes (7 values, mostly too low; 48% in changes between like cases, with 5 of 5 the right way; mark met); 51% for a shear wall's width in WS₂ (Weston et al., arXiv:1911.12664, who don't define it; 1 value, too high; mark missed); 0.3% for hexagonal layers' lattice constants, against their bulk crystals' (11 values, mostly too high; 2.2% in changes between like cases, with 53 of 53 the right way; mark met); 1.6% for the distances between layers' middles, against their bulk crystals' (13 values, mostly too high; 3.4% in changes between like cases, with 67 of 67 the right way; mark met). The marks are our own, and were set beforehand.", "Barriers and binding energies weren't checked against measurements. In an early sample of these bilayers, the bridge's energy differs from the RPA's by 6% (40 cases, and 30% at worst) in r²SCAN+rVV10, and by 77% (40 cases, mostly above, and 124% at worst) in HSE06-D3(BJ). Neither the RPA nor HSE06-D3(BJ) has its own spacings, on which that energy depends steeply.", "The LDA has no long-range dispersion. Its binding energies in an early sample of bilayers differ from r²SCAN+rVV10's by 34% (144 cases, mostly below, and 50% at worst).", "In an early sample, Quantum ESPRESSO differs from VASP by 7% (47 cases, mostly below, and at worst −9.9 against +1.9 mV) in the step, and 11% (56 cases, mostly below, and 18% at worst) in the bridge's energy. Each such percentage is the sum of the differences' sizes over the sum of the values'. A later case can differ by more than the sample's worst.", "A Janus layer's own step differs between the codes through Quantum ESPRESSO's potentials, which were made for PBE. In one MoSSe layer its step is 11% under VASP's with PseudoDojo's and 5% over with SG15's, while harder potentials move VASP's by under 2%.", "Band edges and gaps weren't checked against measurements. These methods' gaps, HSE06's included, are usually under a free layer's quasiparticle gap."], "doubts": ["Some of these results are doubtful; see the notes after them."], "layers_from_the_bottom": [{"layer": "Sb₂Te₃", "structure": "of Bi₂Se₃'s type", "r²SCAN+rVV10": {"own_lattice_constant_A": 4.263, "strain_percent": 0.0, "size_of_its_own_step_V": 0.0}}], "symmetry": "The pair has a centre of inversion at every shift, so no stacking has a dipole, and it isn't a sliding ferroelectric.", "lattice_constant_A": {"r²SCAN+rVV10": 4.263, "rev-vdW-DF2": 4.275, "optB86b-vdW": 4.267, "LDA": 4.208}, "binding_energy_in_the_lower_hollow_meV_per_A2": {"r²SCAN+rVV10": 20.41, "LDA": 20.83}, "stackings": {"first hollow": {"sites": "AbCaB CaBcA", "spacing_A": {"r²SCAN+rVV10": 2.993, "rev-vdW-DF2": 2.751, "optB86b-vdW": 2.755, "LDA": 2.568}, "upward_force_left_on_the_upper_layer_eV_per_A_per_cell": {"HSE06-D3(BJ)": -0.203}, "shear_mode_of_rigid_layers_per_cm": {"r²SCAN+rVV10": 13.6, "optB86b-vdW": 17.0, "LDA": 20.6}, "breathing_mode_of_rigid_layers_per_cm": {"r²SCAN+rVV10": 18.2, "rev-vdW-DF2": 21.3, "optB86b-vdW": 21.2, "LDA": 26.5}, "gap_eV": {"r²SCAN+rVV10": 0.602, "rev-vdW-DF2": 0.406, "optB86b-vdW": 0.423, "LDA": 0.349, "HSE06": 0.75}, "valence_and_conduction_edges_against_the_vacuum_above_eV": {"r²SCAN+rVV10": [-4.843, -4.241], "rev-vdW-DF2": [-4.91, -4.504], "optB86b-vdW": [-4.852, -4.429], "LDA": [-4.834, -4.485], "HSE06": [-4.945, -4.196]}, "their_places": {"r²SCAN+rVV10": ["0.04 of the way from Γ to K, with 50% and 50% on the layers from the bottom", "Γ, with 50% and 50% on the layers from the bottom"], "rev-vdW-DF2 with spin–orbit coupling": ["0.05 of the way from Γ to M, with 50% and 50% on the layers from the bottom", "Γ, with 50% and 50% on the layers from the bottom"], "HSE06": ["0.04 of the way from Γ to K, with 50% and 50% on the layers from the bottom", "Γ, with 50% and 50% on the layers from the bottom"]}}, "second hollow": {"sites": "AbCaB AbCaB", "energy_over_the_first_hollow_meV_per_cell": {"r²SCAN+rVV10": 24.24, "HSE06-D3(BJ)": 69.11}, "spacing_A": {"r²SCAN+rVV10": 3.214, "rev-vdW-DF2": 3.059, "optB86b-vdW": 3.057, "LDA": 2.902}, "upward_force_left_on_the_upper_layer_eV_per_A_per_cell": {"HSE06-D3(BJ)": -0.157}, "shear_mode_of_rigid_layers_per_cm": {"r²SCAN+rVV10": 9.6, "optB86b-vdW": 10.1, "LDA": 10.8}, "breathing_mode_of_rigid_layers_per_cm": {"r²SCAN+rVV10": 19.8, "rev-vdW-DF2": 21.0, "optB86b-vdW": 21.1, "LDA": 24.0}, "gap_eV": {"r²SCAN+rVV10": 0.656, "rev-vdW-DF2": 0.463, "optB86b-vdW": 0.479, "LDA": 0.386, "HSE06": 0.818}, "valence_and_conduction_edges_against_the_vacuum_above_eV": {"r²SCAN+rVV10": [-4.893, -4.237], "rev-vdW-DF2": [-4.945, -4.483], "optB86b-vdW": [-4.887, -4.408], "LDA": [-4.845, -4.458], "HSE06": [-4.997, -4.179]}, "their_places": {"r²SCAN+rVV10": ["0.08 of the way from Γ to K, with 50% and 50% on the layers from the bottom", "0.14 of the way from Γ to M, with 50% and 50% on the layers from the bottom"], "rev-vdW-DF2 with spin–orbit coupling": ["0.09 of the way from Γ to M, with 50% and 50% on the layers from the bottom", "Γ, with 50% and 50% on the layers from the bottom"], "HSE06": ["0.08 of the way from Γ to K, with 50% and 50% on the layers from the bottom", "Γ, with 50% and 50% on the layers from the bottom"]}}, "bridge": {"sites": "midway between the hollows", "energy_over_the_first_hollow_meV_per_cell": {"r²SCAN+rVV10": 39.02, "LDA": 82.49, "HSE06-D3(BJ)": 84.44}, "spacing_A": {"r²SCAN+rVV10": 3.263, "LDA": 2.908}, "upward_force_left_on_the_upper_layer_eV_per_A_per_cell": {"HSE06-D3(BJ)": -0.165}}, "eclipsed": {"sites": "AbCaB BcAbC", "energy_over_the_first_hollow_meV_per_cell": {"r²SCAN+rVV10": 134.83, "LDA": 198.67, "HSE06-D3(BJ)": 252.9}, "spacing_A": {"r²SCAN+rVV10": 3.963, "rev-vdW-DF2": 3.825, "optB86b-vdW": 3.821, "LDA": 3.688}, "upward_force_left_on_the_upper_layer_eV_per_A_per_cell": {"HSE06-D3(BJ)": -0.109}}}, "sliding_between_the_hollows": {"methods_agree_on_the_lower_hollow": "yes", "barrier_from_the_lower_hollow_meV_per_cell": {"r²SCAN+rVV10": 39.79, "LDA": 87.92}, "barrier_from_the_lower_hollow_meV_per_A2": {"r²SCAN+rVV10": 2.528, "LDA": 5.733}, "barrier_from_the_higher_hollow_meV_per_cell": {"r²SCAN+rVV10": 15.55, "LDA": 12.34}, "largest_shear_stress_out_of_the_lower_hollow_MPa": {"r²SCAN+rVV10": 480.0, "LDA": 1037.0}}, "r²SCAN+rVV10_along_the_long_diagonal": {"shift_from_the_eclipsed_stacking_A": [0.0, 1.231, 2.461, 3.076, 3.692, 4.307, 4.922, 6.153], "energy_meV_per_cell": [134.83, 91.16, 0.0, 20.53, 39.02, 34.68, 24.24, 92.96], "spacing_A": [3.963, 3.597, 2.993, 3.121, 3.263, 3.266, 3.214, 3.628]}, "r²SCAN+rVV10_structure_in_the_first_hollow": {"cell_A": [[3.6917, -2.1314, 0.0], [3.6917, 2.1314, 0.0], [0.0, 0.0, 32.0]], "fractional_positions": {"Te": "0.0000 0.0000 0.2224; 0.6667 0.6667 0.3376; 0.3333 0.3333 0.4532; 0.6667 0.6667 0.5468; 0.3333 0.3333 0.6624; 0.0000 0.0000 0.7776", "Sb": "0.3333 0.3333 0.2754; 0.0000 0.0000 0.3997; 0.0000 0.0000 0.6003; 0.6667 0.6667 0.7246"}}, "notes_on_the_results": {"doubts": ["In rev-vdW-DF2 with spin–orbit coupling the gap in the first hollow is under 0.15 eV, or closed (bands that overlap can show as a negative gap, or as a small positive one). So small a gap is rough, since the k-mesh and the smearing can move it by a few hundredths of an eV or more."]}, "run_times": ["r²SCAN+rVV10 relaxation in VASP, 3 runs (5 atoms): 104 to 224 s each on 8 vCPUs (AMD EPYC, Intel Xeon).", "r²SCAN+rVV10 relaxation in VASP, 8 runs (10 atoms): 204 to 1,008 s each on 16 vCPUs (AMD EPYC, Intel Xeon).", "r²SCAN+rVV10 single point and bands in VASP, 2 runs (10 atoms): 203 to 221 s each on 32 vCPUs (AMD EPYC).", "r²SCAN+rVV10 single points in VASP, 2 runs (10 atoms): 389 to 403 s each on 16 vCPUs (AMD EPYC, Intel Xeon).", "rev-vdW-DF2 relaxation in VASP, 5 runs (5 to 10 atoms): 65 to 519 s each on 8 vCPUs (AMD EPYC).", "rev-vdW-DF2 relaxation in VASP, 5 runs (10 atoms): 438 to 639 s each on 16 vCPUs (AMD EPYC, Intel Xeon).", "rev-vdW-DF2 single point and bands in VASP, 2 runs (10 atoms): 96 to 155 s each on 16 vCPUs (AMD EPYC).", "rev-vdW-DF2 single point and bands with spin–orbit coupling in VASP, 2 runs (10 atoms): 351 to 535 s each on 32 vCPUs (AMD EPYC, Intel Xeon).", "rev-vdW-DF2 single points in VASP, 2 runs (10 atoms): 515 to 533 s each on 8 vCPUs (AMD EPYC).", "optB86b-vdW relaxation in VASP, 5 runs (5 to 10 atoms): 111 to 551 s each on 8 vCPUs (AMD EPYC, Intel Xeon).", "optB86b-vdW relaxation in VASP, 5 runs (10 atoms): 319 to 633 s each on 16 vCPUs (AMD EPYC, Intel Xeon).", "optB86b-vdW single point and bands in VASP, 2 runs (10 atoms): 125 to 218 s each on 16 vCPUs (AMD EPYC, Intel Xeon).", "optB86b-vdW single points in VASP, 2 runs (10 atoms): 400 to 615 s each on 8 vCPUs (AMD EPYC).", "LDA relaxation in VASP, 5 runs (5 to 10 atoms): 43 to 488 s each on 8 vCPUs (AMD EPYC).", "LDA relaxation in VASP, 5 runs (10 atoms): 211 to 581 s each on 16 vCPUs (AMD EPYC, Intel Xeon).", "LDA single point and bands in VASP, 2 runs (10 atoms): 107 to 132 s each on 16 vCPUs (AMD EPYC, Intel Xeon).", "LDA single points in VASP, 2 runs (10 atoms): 334 to 441 s each on 8 vCPUs (AMD EPYC).", "HSE06-D3(BJ) single point in VASP, 4 runs (10 atoms): 523 to 1,099 s each on 32 vCPUs (AMD EPYC, Intel Xeon).", "r²SCAN+rVV10 single points with spin in VASP, 2 runs (10 atoms): 701 to 838 s each on 16 vCPUs (AMD EPYC, Intel Xeon).", "r²SCAN+rVV10 single points of the layers, together and alone, in VASP, 2 runs (10 atoms): 225 to 226 s each on 16 vCPUs (AMD EPYC).", "r²SCAN+rVV10 relaxation in VASP (10 atoms): 653 s on 32 vCPUs (Intel Xeon)."]}